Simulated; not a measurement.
{"material": "amorphous Ti₀.₆Al₀.₄O₁.₃₁N₀.₃₃ on monolayer MoS₂", "family": "amorphous insulators on monolayer channels", "design": {"channel": "MoS2", "host": "Ti", "guest": "Al", "share": 0.4, "nitrogen": 0.2}, "what": "one periodic stack of amorphous Ti₀.₆Al₀.₄O₁.₃₁N₀.₃₃ and monolayer MoS₂, with two interfaces", "formula": "Al19Mo12Ti29H8N17O65S24", "method": "A stack is periodic, with one perfect trigonal prismatic sheet of 12 formula units between the two faces of a film of the insulator. The film was melted and quenched alone by the learned potential PET-MAD, with every mass set to 25 u, and four hydrogens on each face, which extra anions balance (two H₂O in an oxide). Restraints kept it within 21 Å, the anions apart, and each hydrogen on an anion near its face. That potential, with D3's dispersion, laid the sheet on the film and set the stack's height. Then r²SCAN+rVV10 relaxed its atoms for up to about eight steps at Γ, and r²SCAN at one other k-point lined up the sheet and the film's middle by the potentials at their atoms. The insulator's edges are medians over 6 cells of the glass alone, which PET-MAD quenched and r²SCAN relaxed. They are from PBE0 with 1/ε∞ of exact exchange, in one snapshot of PET-MAD's zero-point and 300 K vibrations. The sheet is cut from the 2H crystal, as r²SCAN+rVV10 relaxes that. Its edges are the free sheet's in HSE06, each moved as spin–orbit coupling moves r²SCAN's. The code is our DFT code, but for the crystal, the spin–orbit shifts and the glass's ε∞, which are VASP's.", "check_against_measurements": {"summary": "This method failed its check, against 20 barriers for holes by photoemission on MoS₂ and WS₂ of one or more layers. A change of insulator was 1.31 eV off (root mean square), where 0.5 was allowed and predicting no change gives 1.28. The values were 1.0 eV off, and the worst, one each of TiO₂ and ZnO, 2.5 eV. Three changes of channel on silica were 0.95 eV off, against 0.57. Six conduction edges by internal photoemission were from 0.4 eV too low to 1.4 eV too high. These figures are from before hydrogen was tethered to the anions in the melt. The channel's gap, which the barrier for electrons subtracts, is unchecked, as are the density, the permittivity and the bonds.", "properties": {}}, "caveats": ["The barriers rest on the dipoles of the film's faces, which the potential and the assumed amount of hydrogen set, and the standard errors leave that out. The potential feels no long-range field, and nothing keeps a film unpolarised. So a stack's barriers are for the film's middle, between faces whose own can differ by 2 eV. An insulator that is grown on a sheet may meet it quite differently, and its screening of the sheet's gap isn't included.", "A stack has a gap if r²SCAN gives it over 0.3 eV at its one k-point. The others are averaged in, and the mean is unsound if they are the majority.", "By our own rule, a cell is partly crystallised if its cations' strongest Bragg peak is over half a perfect crystal's. Glassy ones have 0.15 to 0.4 of it, and some lie between.", "The hybrid's gaps of these glasses can miss those of real films by about 2 eV either way. Silica's is 9.9 eV against a measured 8.9 (Afanas'ev and Stesmans, 2000).", "The quick quench leaves defects in some films, such as molecules of water, or silicon with under four anions."], "against_photoemission": "This very pair wasn't compared. In the check's TiO₂ on monolayer MoS₂, the barrier for holes is within 0.1 eV of one group's measured value. In the check's TiO₂ on multilayer MoS₂, the barrier for holes is 2.49 eV above one group's measured value. Those two groups' measurements conflict by about 2.5 eV, once the calculated change with thickness is allowed for. Nitrogen moves the valence edge, and this design may miss by another amount.", "this_stack": {"electron_barrier_ev": 0.395, "hole_barrier_ev": 1.622, "r2scan_gap_at_one_k_point_ev": 1.453}, "mean_of_all_stacks": {"electron_barrier_ev": 0.739, "hole_barrier_ev": 1.278, "percent_with_a_gap": 100.0}, "partly_crystallised": false, "strongest_bragg_peak_of_the_cations": 0.233, "closest_pair_across_without_hydrogen": {"atoms": "S–O", "angstrom": 3.05}, "hydrogens_on_no_anion": 0, "oxygens_with_two_or_more_hydrogens": 1, "quench_ps": 14.4, "structure_from_learned_potential": {"lattice_angstrom": [[11.0, 0.0, 0.0], [-5.5, 9.526, 0.0], [0.0, 0.0, 24.691]], "sites_fractional": [["Mo", 0.1696, 0.6767, 0.0508], ["S", 0.8349, 0.3434, 0.9885], ["S", 0.8362, 0.3427, 0.1148], ["Mo", 0.3363, 0.0105, 0.0509], ["S", 0.0009, 0.6741, 0.9892], ["S", 0.0035, 0.677, 0.1142], ["Mo", 0.168, 0.1755, 0.0509], ["S", 0.8359, 0.8424, 0.9879], ["S", 0.8362, 0.844, 0.1139], ["Mo", 0.3353, 0.5099, 0.0504], ["S", 0.0024, 0.1762, 0.9877], ["S", 0.0012, 0.1749, 0.1136], ["Mo", 0.5033, 0.844, 0.0506], ["S", 0.1686, 0.5097, 0.9876], ["S", 0.1697, 0.5115, 0.1133], ["Mo", 0.5032, 0.3434, 0.0513], ["S", 0.1694, 0.0103, 0.9882], ["S", 0.1693, 0.0102, 0.1139], ["Mo", 0.6704, 0.6764, 0.0513], ["S", 0.336, 0.3424, 0.9879], ["S", 0.3339, 0.3431, 0.113], ["Mo", 0.8356, 0.0092, 0.0505], ["S", 0.5038, 0.6758, 0.9885], ["S", 0.5028, 0.6774, 0.1133], ["Mo", 0.6697, 0.1769, 0.0514], ["S", 0.3358, 0.8437, 0.9877], ["S", 0.3363, 0.8435, 0.1136], ["Mo", 0.8349, 0.5087, 0.052], ["S", 0.5042, 0.1778, 0.9884], ["S", 0.5026, 0.1765, 0.1143], ["Mo", 0.0025, 0.843, 0.0511], ["S", 0.67, 0.5098, 0.9887], ["S", 0.6689, 0.5103, 0.1147], ["Mo", 0.002, 0.3427, 0.051], ["S", 0.6699, 0.0114, 0.9876], ["S", 0.6698, 0.0098, 0.1137], ["Ti", 0.6285, 0.956, 0.4592], ["Ti", 0.0093, 0.3335, 0.6241], ["Ti", 0.76, 0.1438, 0.8099], ["O", 0.5063, 0.7704, 0.8664], ["Ti", 0.8003, 0.6784, 0.6303], ["O", 0.495, 0.8825, 0.4018], ["Ti", 0.2343, 0.7345, 0.7492], ["O", 0.4584, 0.4669, 0.7678], ["O", 0.3916, 0.5048, 0.2242], ["N", 0.8592, 0.7301, 0.4852], ["O", 0.0689, 0.6396, 0.4901], ["Al", 0.0157, 0.9098, 0.475], ["Al", 0.2912, 0.0903, 0.5434], ["Al", 0.9022, 0.6036, 0.518], ["N", 0.1487, 0.5095, 0.6552], ["O", 0.2683, 0.9087, 0.7828], ["O", 0.9964, 0.8871, 0.4032], ["N", 0.9184, 0.0326, 0.7375], ["O", 0.6181, 0.6134, 0.277], ["O", 0.7636, 0.4253, 0.5034], ["O", 0.6886, 0.6963, 0.8309], ["O", 0.9357, 0.2988, 0.8005], ["O", 0.6684, 0.1122, 0.495], ["Ti", 0.2395, 0.7978, 0.5168], ["Ti", 0.8884, 0.2475, 0.3814], ["O", 0.0162, 0.5565, 0.276], ["Ti", 0.8145, 0.2685, 0.5335], ["Ti", 0.9305, 0.0149, 0.3877], ["N", 0.3713, 0.3406, 0.6628], ["N", 0.4414, 0.8444, 0.7399], ["O", 0.9961, 0.0586, 0.4719], ["O", 0.1883, 0.7322, 0.3651], ["O", 0.3645, 0.0873, 0.8744], ["O", 0.4406, 0.8263, 0.6265], ["O", 0.7051, 0.0008, 0.6621], ["Ti", 0.5761, 0.4141, 0.5069], ["O", 0.4107, 0.4505, 0.3561], ["O", 0.5541, 0.3911, 0.8658], ["Al", 0.8665, 0.7026, 0.4072], ["O", 0.2306, 0.4386, 0.2981], ["Al", 0.345, 0.7343, 0.3722], ["O", 0.2622, 0.5714, 0.7562], ["Ti", 0.2048, 0.3842, 0.3748], ["Ti", 0.892, 0.6116, 0.7521], ["O", 0.6871, 0.796, 0.7218], ["O", 0.6097, 0.0282, 0.3008], ["Al", 0.0201, 0.64, 0.3372], ["Ti", 0.4813, 0.4998, 0.6175], ["Al", 0.0761, 0.8872, 0.7052], ["O", 0.6314, 0.5497, 0.6689], ["Al", 0.0849, 0.2148, 0.5113], ["O", 0.7016, 0.4884, 0.7681], ["N", 0.9008, 0.3024, 0.6874], ["O", 0.6961, 0.6617, 0.3843], ["O", 0.2984, 0.5845, 0.4124], ["O", 0.3776, 0.9713, 0.5517], ["Al", 0.2263, 0.3475, 0.2326], ["Ti", 0.6316, 0.9117, 0.3406], ["N", 0.3514, 0.5263, 0.5674], ["O", 0.0745, 0.3507, 0.2163], ["Al", 0.4457, 0.5637, 0.2952], ["N", 0.171, 0.3856, 0.4707], ["O", 0.6564, 0.1177, 0.7475], ["O", 0.1787, 0.9427, 0.4991], ["Ti", 0.3307, 0.4676, 0.7235], ["N", 0.2432, 0.1958, 0.2327], ["O", 0.6053, 0.2781, 0.263], ["Ti", 0.8058, 0.8734, 0.7777], ["O", 0.9556, 0.8062, 0.7631], ["N", 0.8957, 0.6067, 0.6795], ["N", 0.0572, 0.4326, 0.3671], ["Ti", 0.459, 0.0341, 0.7451], ["O", 0.649, 0.1771, 0.8516], ["O", 0.9058, 0.56, 0.4022], ["Ti", 0.2036, 0.9811, 0.8414], ["O", 0.4748, 0.208, 0.7714], ["O", 0.9102, 0.7111, 0.3266], ["Ti", 0.3421, 0.5466, 0.4888], ["O", 0.7496, 0.974, 0.8242], ["N", 0.7684, 0.0337, 0.4015], ["O", 0.2495, 0.0377, 0.614], ["O", 0.9361, 0.6795, 0.5824], ["O", 0.4378, 0.6191, 0.6674], ["O", 0.4612, 0.7266, 0.3213], ["Ti", 0.0414, 0.4133, 0.7454], ["O", 0.4519, 0.2476, 0.5288], ["Ti", 0.8756, 0.9929, 0.6642], ["O", 0.6084, 0.3975, 0.4274], ["O", 0.0729, 0.8303, 0.8774], ["N", 0.0452, 0.5854, 0.7665], ["Ti", 0.0193, 0.5924, 0.6287], ["O", 0.1852, 0.8115, 0.6848], ["Al", 0.7651, 0.3881, 0.4266], ["O", 0.1772, 0.074, 0.7075], ["Ti", 0.3088, 0.6306, 0.6132], ["O", 0.1338, 0.0892, 0.8191], ["O", 0.0348, 0.158, 0.6402], ["O", 0.4835, 0.509, 0.4682], ["Al", 0.7596, 0.7194, 0.3146], ["O", 0.1998, 0.7281, 0.5882], ["N", 0.6348, 0.553, 0.5626], ["N", 0.9015, 0.3342, 0.452], ["O", 0.4645, 0.055, 0.673], ["Al", 0.5972, 0.5147, 0.8174], ["O", 0.7624, 0.8154, 0.5967], ["Ti", 0.7119, 0.1881, 0.6683], ["Al", 0.7211, 0.7396, 0.5299], ["O", 0.8643, 0.2542, 0.2986], ["Ti", 0.5499, 0.8282, 0.6881], ["O", 0.9458, 0.8652, 0.6588], ["O", 0.644, 0.3147, 0.6781], ["O", 0.9543, 0.226, 0.5504], ["O", 0.6473, 0.8234, 0.4935], ["O", 0.7188, 0.2654, 0.3726], ["Ti", 0.0359, 0.4078, 0.28], ["Al", 0.5466, 0.5044, 0.4019], ["N", 0.05, 0.1955, 0.3704], ["Al", 0.208, 0.1676, 0.6383], ["N", 0.9428, 0.4405, 0.5835], ["Ti", 0.5479, 0.3732, 0.7129], ["O", 0.797, 0.8969, 0.324], ["O", 0.7105, 0.1958, 0.5956], ["Al", 0.6852, 0.2132, 0.3032], ["O", 0.1569, 0.3137, 0.7408], ["Al", 0.1035, 0.138, 0.7564], ["Al", 0.5174, 0.2272, 0.8457], ["Ti", 0.0733, 0.4975, 0.4397], ["O", 0.1936, 0.1831, 0.5558], ["Ti", 0.3355, 0.9257, 0.6239], ["O", 0.3485, 0.7316, 0.4971], ["H", 0.1638, 0.0963, 0.2363], ["H", 0.3361, 0.1992, 0.2379], ["H", 0.4711, 0.5195, 0.2029], ["H", 0.6307, 0.3753, 0.263], ["H", 0.0657, 0.7735, 0.9083], ["H", 0.5792, 0.8641, 0.8556], ["H", 0.4908, 0.7769, 0.9044], ["H", 0.6285, 0.7228, 0.8519]]}, "structure_after_r2scan": {"lattice_angstrom": [[11.0, 0.0, 0.0], [-5.5, 9.526, 0.0], [0.0, 0.0, 24.691]], "sites_fractional": [["Mo", 0.1939, 0.6866, 0.0476], ["S", 0.8589, 0.3528, 0.9844], ["S", 0.8593, 0.3515, 0.1113], ["Mo", 0.3593, 0.0201, 0.0472], ["S", 0.025, 0.6841, 0.9861], ["S", 0.0267, 0.686, 0.1112], ["Mo", 0.1923, 0.1862, 0.0473], ["S", 0.8599, 0.8525, 0.984], ["S", 0.8592, 0.8532, 0.111], ["Mo", 0.3593, 0.5195, 0.0467], ["S", 0.0256, 0.1864, 0.9839], ["S", 0.0255, 0.1855, 0.1103], ["Mo", 0.5262, 0.8535, 0.0471], ["S", 0.1925, 0.5197, 0.9838], ["S", 0.1938, 0.5201, 0.1102], ["Mo", 0.5262, 0.3533, 0.0472], ["S", 0.1913, 0.0192, 0.9845], ["S", 0.1931, 0.0203, 0.1108], ["Mo", 0.6938, 0.6861, 0.0475], ["S", 0.3592, 0.3524, 0.9836], ["S", 0.359, 0.3532, 0.1099], ["Mo", 0.859, 0.0191, 0.0471], ["S", 0.5275, 0.6861, 0.9843], ["S", 0.5263, 0.6865, 0.1101], ["Mo", 0.6927, 0.1861, 0.0475], ["S", 0.3592, 0.8535, 0.9837], ["S", 0.3603, 0.8539, 0.1105], ["Mo", 0.8583, 0.518, 0.0484], ["S", 0.5267, 0.1871, 0.9842], ["S", 0.5258, 0.1864, 0.1106], ["Mo", 0.0259, 0.8531, 0.048], ["S", 0.6937, 0.5196, 0.9844], ["S", 0.6918, 0.519, 0.1113], ["Mo", 0.026, 0.353, 0.0475], ["S", 0.6928, 0.0199, 0.9837], ["S", 0.6925, 0.0192, 0.1105], ["Ti", 0.6299, 0.9631, 0.4611], ["Ti", 0.9865, 0.3243, 0.6249], ["Ti", 0.753, 0.1357, 0.8131], ["O", 0.4685, 0.7531, 0.8615], ["Ti", 0.7879, 0.6719, 0.6309], ["O", 0.4943, 0.8861, 0.4046], ["Ti", 0.2244, 0.7259, 0.7506], ["O", 0.4494, 0.4609, 0.7689], ["O", 0.3889, 0.5135, 0.2245], ["N", 0.8522, 0.7304, 0.4868], ["O", 0.0624, 0.6406, 0.4907], ["Al", 0.0105, 0.9096, 0.4769], ["Al", 0.2882, 0.0876, 0.5454], ["Al", 0.8973, 0.605, 0.5194], ["N", 0.1347, 0.4999, 0.6533], ["O", 0.2613, 0.9026, 0.783], ["O", 0.9934, 0.8878, 0.4053], ["N", 0.905, 0.0248, 0.7385], ["O", 0.6159, 0.6196, 0.2777], ["O", 0.7601, 0.427, 0.5035], ["O", 0.6846, 0.6894, 0.8342], ["O", 0.93, 0.2909, 0.8049], ["O", 0.6673, 0.1175, 0.499], ["Ti", 0.2329, 0.7953, 0.5177], ["Ti", 0.8907, 0.2509, 0.3817], ["O", 0.0133, 0.5615, 0.2785], ["Ti", 0.8212, 0.2761, 0.5312], ["Ti", 0.93, 0.0176, 0.3895], ["N", 0.3607, 0.3338, 0.6648], ["N", 0.4316, 0.8364, 0.7397], ["O", 0.9947, 0.0605, 0.4728], ["O", 0.1843, 0.7308, 0.369], ["O", 0.3579, 0.0774, 0.8739], ["O", 0.4303, 0.8166, 0.6269], ["O", 0.6926, 0.9893, 0.6657], ["Ti", 0.5721, 0.4126, 0.5074], ["O", 0.4089, 0.4521, 0.3561], ["O", 0.5429, 0.3832, 0.8668], ["Al", 0.8622, 0.7049, 0.4084], ["O", 0.2285, 0.4441, 0.2988], ["Al", 0.3444, 0.7385, 0.3744], ["O", 0.2492, 0.5627, 0.755], ["Ti", 0.2065, 0.3873, 0.3763], ["Ti", 0.8811, 0.6057, 0.7534], ["O", 0.6726, 0.782, 0.7255], ["O", 0.6079, 0.0313, 0.3031], ["Al", 0.0178, 0.6467, 0.339], ["Ti", 0.4727, 0.4922, 0.6187], ["Al", 0.0659, 0.8801, 0.7055], ["O", 0.6198, 0.5423, 0.6698], ["Al", 0.089, 0.2179, 0.5111], ["O", 0.6906, 0.4814, 0.7696], ["N", 0.8914, 0.2995, 0.6932], ["O", 0.6928, 0.6646, 0.3849], ["O", 0.2995, 0.5874, 0.4132], ["O", 0.3728, 0.9668, 0.5534], ["Al", 0.2237, 0.3565, 0.2322], ["Ti", 0.6304, 0.9152, 0.3428], ["N", 0.3454, 0.5202, 0.5667], ["O", 0.0727, 0.3618, 0.2166], ["Al", 0.4433, 0.569, 0.2957], ["N", 0.1718, 0.3837, 0.4676], ["O", 0.648, 0.1085, 0.7509], ["O", 0.1728, 0.9413, 0.5014], ["Ti", 0.3205, 0.4568, 0.7243], ["N", 0.2341, 0.2012, 0.2314], ["O", 0.6115, 0.2851, 0.2642], ["Ti", 0.7944, 0.8667, 0.7797], ["O", 0.9469, 0.799, 0.7633], ["N", 0.882, 0.6009, 0.6804], ["N", 0.0564, 0.4337, 0.3684], ["Ti", 0.4513, 0.0245, 0.7468], ["O", 0.6437, 0.1737, 0.8533], ["O", 0.9017, 0.5627, 0.4023], ["Ti", 0.1959, 0.9726, 0.8418], ["O", 0.4695, 0.2033, 0.772], ["O", 0.9085, 0.7175, 0.3276], ["Ti", 0.341, 0.5465, 0.489], ["O", 0.7353, 0.9618, 0.827], ["N", 0.7693, 0.0381, 0.4041], ["O", 0.2437, 0.033, 0.6156], ["O", 0.9283, 0.678, 0.5843], ["O", 0.4233, 0.6073, 0.6672], ["O", 0.4589, 0.7308, 0.3235], ["Ti", 0.0318, 0.4031, 0.7492], ["O", 0.4489, 0.2454, 0.53], ["Ti", 0.8648, 0.9856, 0.6639], ["O", 0.6055, 0.3987, 0.4275], ["O", 0.0623, 0.8147, 0.874], ["N", 0.034, 0.5786, 0.7662], ["Ti", 0.0103, 0.5902, 0.631], ["O", 0.1733, 0.803, 0.6856], ["Al", 0.7634, 0.3915, 0.4267], ["O", 0.1638, 0.0665, 0.7075], ["Ti", 0.2975, 0.6224, 0.6119], ["O", 0.1245, 0.0792, 0.8194], ["O", 0.0218, 0.1513, 0.6402], ["O", 0.4839, 0.5119, 0.4684], ["Al", 0.7579, 0.7247, 0.3153], ["O", 0.1902, 0.7244, 0.589], ["N", 0.628, 0.5503, 0.5636], ["N", 0.9019, 0.3395, 0.4533], ["O", 0.4586, 0.047, 0.6743], ["Al", 0.5861, 0.5084, 0.8191], ["O", 0.7482, 0.81, 0.5992], ["Ti", 0.7028, 0.1792, 0.6717], ["Al", 0.7127, 0.7384, 0.5311], ["O", 0.865, 0.2558, 0.3006], ["Ti", 0.539, 0.8153, 0.6888], ["O", 0.9349, 0.859, 0.6594], ["O", 0.6336, 0.3061, 0.6778], ["O", 0.9641, 0.2388, 0.5485], ["O", 0.6424, 0.8258, 0.4947], ["O", 0.7189, 0.2665, 0.3743], ["Ti", 0.0348, 0.4137, 0.2809], ["Al", 0.5446, 0.506, 0.402], ["N", 0.051, 0.198, 0.3713], ["Al", 0.1965, 0.1609, 0.6386], ["N", 0.9328, 0.4423, 0.5835], ["Ti", 0.5396, 0.3636, 0.7152], ["O", 0.7951, 0.9019, 0.3258], ["O", 0.7453, 0.1946, 0.6017], ["Al", 0.6861, 0.2161, 0.3049], ["O", 0.1472, 0.3045, 0.7427], ["Al", 0.0913, 0.1282, 0.7573], ["Al", 0.5103, 0.2209, 0.8469], ["Ti", 0.0739, 0.5005, 0.4402], ["O", 0.1914, 0.1821, 0.5576], ["Ti", 0.3263, 0.9174, 0.6255], ["O", 0.3388, 0.7242, 0.4998], ["H", 0.1513, 0.1027, 0.2324], ["H", 0.3245, 0.1988, 0.2351], ["H", 0.4681, 0.5316, 0.2023], ["H", 0.6417, 0.3833, 0.2616], ["H", 0.0567, 0.7607, 0.9059], ["H", 0.5551, 0.8387, 0.8508], ["H", 0.4503, 0.768, 0.8984], ["H", 0.6385, 0.7197, 0.8606]]}, "definitions": "The barrier for holes is the channel's valence edge less the insulator's, and that for electrons is the insulator's conduction edge less the channel's. By our own rule, the glass's valence edge passes over one filled level for every 20 anions, which in oxides usually puts it 0.2 to 0.7 eV under the highest, and with nitrogen can put it further. Its conduction edge passes over up to as many empty levels that are spread over fewer than ten atoms.", "run_times": ["r²SCAN and HSE06 on the channel in our DFT code, 2 runs (3 to 12 atoms): 8 to 30 s each on 16 vCPUs (AMD EPYC, Intel Xeon).", "melt, quench and vibrations of the glass with PET-MAD, 6 runs (113 atoms): 2,168 to 2,522 s each on 4 vCPUs (AMD EPYC).", "r²SCAN relaxation of the glass in our DFT code, 6 runs (113 atoms): 167 to 405 s each on 16 vCPUs (AMD EPYC).", "levels of the glass in our DFT code, once with HSE06 and twice with dielectric-dependent PBE0, 6 runs (113 atoms): 257 to 514 s each on 16 vCPUs (AMD EPYC).", "melt and quench of the film with PET-MAD, 16 runs (138 atoms): 1,453 to 4,272 s each on 4 vCPUs (AMD EPYC, Intel Xeon).", "relaxation of the sheet on the film with PET-MAD and D3, 16 runs (174 atoms): 277 to 660 s each on 4 vCPUs (AMD EPYC, Intel Xeon).", "r²SCAN+rVV10 relaxation of the stack in our DFT code, 16 runs (174 atoms): 69 to 223 s each on 16 vCPUs (AMD EPYC, Intel Xeon)."]}